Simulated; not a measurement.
{"formula": "LaRu2IrB2", "space_group": "Cmmm", "property": "Mössbauer parameters", "of": {"nucleus": "99Ru"}, "method": {"name": "r²SCAN", "program": "dft", "known_error": "In our tests its isomer shifts missed 11 measured ones by 0.06 mm/s on average, of a range of 1.9."}, "notes": ["The parameters are for atoms at rest. Velocities are for the γ ray of 89.4 keV. The coupling is eQVzz, for the excited level's tabulated quadrupole moment Q of +231 mb (Stone, IAEA, INDC(NDS)-0833, 2021).", "The isomer shift is against Ru metal, from the density at the nucleus by a straight line that is fitted to the measured shifts of 11 sites. Four of those are complex ions, which we calculated in salts of our own choice. We haven't compared this nucleus's calculated couplings with measured ones.", "Spin–orbit coupling is left out, which can move the gradients at and beside Ir. In our tests it moved some heavy elements' by next to nothing, and Bi's in Bi₂Se₃ by over half."], "structure": {"cell": {"a": 5.654, "b": 9.637, "c": 2.999}, "sites": [["La", "2a", 0, 0, 0], ["Ir", "2c", 0.5, 0, 0.5], ["Ru", "4f", 0.25, 0.25, 0.5], ["B", "4i", 0, 0.3294, 0]], "relaxed_in": "r²SCAN", "starting_structure": "a guess, made by putting other elements into a structure that a learned potential had relaxed, and scaling its cell"}, "values": {"sites": {"Ru": {"isomer_shift_mm_per_s": -0.24, "quadrupole_coupling_mm_per_s": 0.45, "Vzz_1e21_V_per_m2": 5.75, "asymmetry": 0.39, "Vzz_axis": "at 89° to its shortest bond (to B)"}}}, "ground_state": {"method": "r²SCAN", "program": "dft", "energy_above_hull_meV_per_atom": 41, "magnetic_order": "none"}, "notes_on_the_results": {"notes": ["By Löwdin's projections, Ru's d orbitals hold 7.26 electrons, and dxy + dx²−y² − (dxz + dyz)/2 − dz² is −0.40, with z along the axis of Vzz. These counts move charge from anions to cations, so they compare only between sites with like neighbours, and to about 0.03 electron. A positive imbalance makes Vzz more positive, but uneven p orbitals, which aren't counted, often outweigh it."]}, "run_times": {"this_property": ["r²SCAN single point with electric field gradients (6 atoms, 4,560 k-points): 14 s on 16 vCPUs (AMD EPYC).", "r²SCAN single point with electric field gradients (6 atoms, 2,304 k-points): 26 s on 4 vCPUs (AMD EPYC).", "r²SCAN single point (6 atoms, 1,092 k-points): 18 s on 4 vCPUs (AMD EPYC).", "Together these used 6.7 vCPU-minutes."]}}